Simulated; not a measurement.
{"formula": "NdFe3(BO3)4", "space_group": "R32", "property": "Bader charges", "method": {"name": "r²SCAN+U (U = 2.5 eV on Fe), with Bader's analysis of the density", "program": "our DFT code", "known_error": "In our tests on ten compounds of lanthanides with 4f in the core, our DFT code's charge on the lanthanide was 0.03 to 0.08 e higher than VASP's, and no other element's differed by more."}, "notes": ["A Bader charge is not an oxidation state: in a salt it's usually smaller, and in an alloy it also counts how the atoms share the space.", "Our own script averages the atoms' charges, and gives any maximum of the density on a bond between two like atoms of a non-metal or metalloid to those atoms.", "The remaining notes are on the crystal's structure and ground state.", "Nd is calculated as trivalent, with its 4f electrons held in the core, so their moment and levels are left out. Its PAW file is pslibrary's, regenerated with an added f projector that was set by agreement with VASP.", "In our tests on oxides, the gap in r²SCAN with a U missed measured ones by 0.5 eV on average, and was about as often too wide as too narrow.", "r²SCAN+U can choose the wrong magnetic order, or give one to a crystal that really has none."], "structure": {"cell": {"a": 9.614, "c": 7.643}, "sites": [["Nd", "3a", 0, 0, 0], ["Fe", "9d", 0.5497, 0, 0], ["B", "3b", 0, 0, 0.5], ["B", "9e", 0.4472, 0, 0.5], ["O", "9e", 0.5906, 0, 0.5], ["O", "9e", 0.8564, 0, 0.5], ["O", "18f", 0.0249, 0.214, 0.1854]], "relaxed_in": "r²SCAN+U (U = 2.5 eV on Fe)", "starting_structure": "a measured one from the Crystallography Open Database"}, "values": {"mean_charges_e": {"Nd": 2.3, "Fe": 2.02, "B": 2.42, "O": -1.51}, "mean_basin_volumes_Å3": {"Nd": 16.4, "Fe": 7.6, "B": 1.5, "O": 13.2}}, "ground_state": {"method": "r²SCAN+U", "program": "our DFT code", "energy_above_hull_meV_per_atom": 15, "magnetic_order_without_4f_moments": "antiferromagnetic"}, "run_times": {"this_property": ["Our DFT code, r²SCAN+U single point with Bader charges (40 atoms, 108 k-points, spin-polarised): 42 s on 16 vCPUs (AMD EPYC)."]}}